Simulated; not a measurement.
{"formula": "Li2Ag2Au2InAl", "space_group": "P-4m2", "property": "orbital make-up of the electronic states", "method": {"name": "r²SCAN, with Löwdin's projections of the states", "program": "our DFT code", "known_error": "In our tests on 61 crystals, our DFT code and VASP agreed within 0.05 eV on a centre and 1 point on a share nine times in ten, but another choice of orbitals often changes a share by 10 to 60% of itself, and typically moves a centre by 0.1 eV, or by 0.3 for an early metal's d and 0.7 for a metal's p."}, "notes": ["Our DFT code projects the states on free atoms' orbitals, made orthogonal by Löwdin's method, and our own script averages over energy, so counts and shares are approximate.", "A shell's centre is the mean energy of the middle 80% of its filled states, over all its element's atoms, and its marks are the means around their 10% and 90% points. Its count includes its share of the bonds, so a formally empty shell has one too.", "Energies are from the Fermi level, and states are counted down to −12 eV, or −17 for In 5s, In 5p and Al 3p. A shell may have gaps between its marks, so its centre is a mean and needn't be a level. Weight in a distant band can pull a mark far out, and the centre too.", "Densities of states are of both spins, and are converged to about 5%, except beside narrow peaks and in dips. Those at the Fermi level are averaged over about 0.1 eV, so beside a steep edge they take in its tail.", "The rest of the states lies in shells that aren't named, such as most elements' outer s, or in no orbital, as between the atoms. Most metals' empty p shells aren't projected on, so their neighbours' counts and shares take in part of that weight.", "These states are calculated without spin–orbit coupling, which would split Au 5d and In 5p."], "values": {"filled_shells": {"Ag 4d": {"electrons_per_atom": 9.8, "centre_eV": -5.31, "lower_mark_eV": -6.3, "upper_mark_eV": -4.1}, "Au 5d": {"electrons_per_atom": 9.7, "centre_eV": -5.02, "lower_mark_eV": -6.2, "upper_mark_eV": -3.9}, "In 5s": {"electrons_per_atom": 1.4, "centre_eV": -5.98, "lower_mark_eV": -8.3, "upper_mark_eV": -1.4}, "In 5p": {"electrons_per_atom": 2.7, "centre_eV": -2.99, "lower_mark_eV": -6.4, "upper_mark_eV": -0.5}, "Al 3p": {"electrons_per_atom": 2.7, "centre_eV": -3.51, "lower_mark_eV": -6.7, "upper_mark_eV": -0.5}}, "states_at_the_fermi_level_per_eV_per_atom": 0.26, "mean_states_per_eV_per_atom_in_ranges_from_the_fermi_level": {"−1.5 to 0 eV": 0.29, "−0.3 to 0 eV": 0.26, "0 to 0.3 eV": 0.26, "0 to 1.5 eV": 0.22}, "shares_at_the_fermi_level_percent": {"In 5p": 28, "Al 3p": 25, "Au 5d": 8, "Ag 4d": 5, "In 5s": 4, "the rest": 31}, "states_at_the_fermi_level_per_eV_per_atom_of_its_element": {"Ag 4d": 0.051, "Au 5d": 0.079, "In 5s": 0.08, "In 5p": 0.58, "Al 3p": 0.53}}, "structure": {"cell": {"a": 4.415, "c": 6.739}, "sites": [["Li", "1a", 0, 0, 0], ["Li", "1c", 0.5, 0.5, 0.5], ["Ag", "2g", 0, 0.5, 0.2687], ["Au", "2g", 0, 0.5, 0.7228], ["In", "1b", 0.5, 0.5, 0], ["Al", "1d", 0, 0, 0.5]], "relaxed_in": "r²SCAN", "starting_structure": "a calculated one from the Open Quantum Materials Database"}, "ground_state": {"method": "r²SCAN", "program": "our DFT code", "energy_above_hull_meV_per_atom": 3, "magnetic_order": "none"}, "notes_on_the_results": {"notes": ["Within 1.5 eV of the Fermi level the density of states, per eV and atom and averaged over about 0.1 eV, is highest (0.31) at −1.30 eV. Within 1.5 eV of the Fermi level it is lowest (0.20) at +0.95 eV."]}, "run_times": {"this_property": ["Our DFT code, r²SCAN single point with density of states (8 atoms, 384 k-points, 2,250-point k-mesh for the density of states): 1.8 min on 16 vCPUs (Intel Xeon)."]}}